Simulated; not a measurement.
{"material": "Sn(100) on KBr(110) (rock salt structure)", "family": "metal films on oxides and halides", "design": {"metal": "Sn(100)", "substrate": "KBr(110)"}, "interface": "Sn(100) on KBr(110) (rock salt structure)", "metal_structure": "β-tin", "model": "A clean film on a clean face, at 0 K. It is strained to a common cell with at least six of its atoms to a layer, and never to a smaller one or a multiple of that, even where the two lattices match, so it usually meets the face at many different sites. The work of adhesion is the work to part them, or twice the metal's surface energy if that is less. The contact angle follows from it by the Young–Dupré equation.", "method": "r²SCAN+rVV10 with PAW, in the DFT code. The learned potential PET-MAD searched for the face's reconstruction and the film's placing, and DFT relaxed the lowest that it found, with the ceramic's lower half held and the film's outer layers rigid. There is no dipole correction. Each material's crystal, the ceramic's surface energy and the metal's were calculated once beforehand, and aren't among this design's timed runs. The crystals are from the DFT code, and a surface energy whose method isn't given above is from the DFT code.", "check_against_measurements": {"summary": "The work of adhesion was compared with published wetting, mostly read at second hand (Harding 1970, Ogino 1973, Li 1992, Gladkikh 2015, and others). Nearly all is of liquid drops, whose works were divided by 0.78, the median ratio of the liquids' measured tensions to the calculated surface energies. On 46 pairs, changes were 0.73 J/m² off, against 0.84 for predicting none, but changes of substrate alone were no better than predicting none, and Fe, Co and Ni on silica came out about 1 J/m² too low. So the least change is supported only for a change of metal. A single contact angle, fitted to all pairs, does better, at 0.60. Pairs that reacted in the laboratory were left out, though some are allowed here, such as Ti on MgO. The angle was not scored, and the height and the barrier are unchecked. Three pairs that were found later, on Y₂O₃ and BaTiO₃, were missed by 0.4 to 0.6 J/m², and leave those figures nearly as they are. Only 16 of the listed crystals were compared, so the rest are unchecked, as are films of Sb, Bi and compounds.", "properties": {"work of adhesion": {"bar": "missed, with an error in a change of 0.73 J/m² where at most 0.45 was allowed, and 73% of signs right where 80% were needed", "least_change_taken_as_resolved": "0.8 J/m²"}}, "failed": {"a work of adhesion's change between two substrates": "an error in a change of 0.68 J/m², against a bar of 0.45 and 0.60 for predicting no change"}}, "work_of_adhesion_J_per_m2": 0.28, "work_to_part_J_per_m2": 0.28, "work_to_part_before_sides_relax_J_per_m2": 0.29, "work_to_part_by_PET_MAD_J_per_m2": 0.11, "given_back_as_sides_relax_J_per_m2": {"film": 0.01, "ceramic": 0.0}, "contact_angle_degrees": 122, "metal_surface_energy_J_per_m2": 0.59, "ceramic_surface_energy_mean_of_both_faces_J_per_m2": 0.32, "first_layer_above_highest_ceramic_atom_angstrom": 3.34, "first_layer_to_nearest_ceramic_atom": {"Sn–Br": {"least_angstrom": 3.25, "mean_angstrom": 4.08, "film_atoms": 10, "film_atoms_near_the_least": 2, "near_means_within_angstrom": 0.35}, "Sn–K": {"least_angstrom": 3.62, "mean_angstrom": 4.08, "film_atoms": 10, "film_atoms_near_the_least": 5, "near_means_within_angstrom": 0.35}}, "in_the_top_angstrom_of_a_cell_of_the_bare_face": "1 Br and 1 K", "area_angstrom2": 90.6, "film_principal_strains": [0.0198, -0.0398], "angle_as_laid_between_film_shortest_in_plane_bond_and_face_shortest_repeat_degrees": 47.7, "k_mesh": [4, 2, 1], "electron_barrier_with_HSE06_edges_eV": 2.45, "ceramic_HSE06_gap_on_its_mesh_eV": 5.69, "barrier_range_over_the_middle_atoms_eV": 0.32, "barrier_definition": "The bulk's HSE06 conduction edge, lined up on the electrostatic potential at the slab's middle atoms, less the slab's r²SCAN+rVV10 Fermi level. The range is the span of those atoms' line-ups. That span is between single sites of a thin, relaxed slab, and isn't the mean's error. In 173 test designs the innermost atoms alone moved the mean by at most about 0.25 eV.", "crystals": ["KBr is indexed in Fm-3m, with a = 6.537 Å, as DFT relaxed it. It started from the Crystallography Open Database's entry 9008650, which PET-MAD relaxed first."], "structure_relaxed_by_PET_MAD": {"cell_angstrom": [[0.0, 6.537, 0.0], [-13.866, 0.0, 0.0], [0.0, 0.0, 30.138]], "elements": ["Br", "Br", "Br", "K", "K", "K", "Br", "Br", "Br", "K", "K", "K", "Br", "Br", "Br", "K", "K", "K", "Br", "Br", "Br", "K", "K", "K", "Sn", "Sn", "Sn", "Sn", "Sn", "Sn", "Sn", "Sn", "Sn", "Sn", "Sn", "Sn", "Sn", "Sn", "Sn", "Sn", "Sn", "Sn", "Sn", "Sn", "Sn", "Sn", "Sn", "Sn", "Sn", "Sn", "Sn", "Sn", "Sn", "Sn", "Sn", "Sn", "Sn", "Sn", "Sn", "Sn", "Sn", "Sn", "Sn", "Sn"], "positions_angstrom": [[-9.24, 3.266, 5.5], [-4.618, 3.266, 5.5], [-13.862, 3.266, 5.5], [-9.247, 6.532, 5.529], [-4.625, 6.532, 5.529], [-0.003, 6.532, 5.529], [-6.933, 0.0, 7.754], [-2.311, 0.0, 7.754], [-11.555, 0.0, 7.754], [-6.933, 3.268, 7.754], [-2.311, 3.268, 7.754], [-11.555, 3.268, 7.754], [-9.245, 3.264, 10.158], [-4.653, 3.227, 10.149], [0.013, 3.297, 10.164], [-9.223, -0.006, 10.16], [-4.609, -0.041, 10.15], [0.006, 0.026, 10.176], [-6.897, 6.428, 12.487], [-2.313, 6.522, 12.401], [-11.497, 6.631, 12.504], [-6.957, 3.172, 12.425], [-2.347, 3.25, 12.404], [-11.541, 3.354, 12.416], [-6.807, 5.916, 15.731], [-4.038, 7.192, 15.92], [-9.55, 4.595, 15.901], [-12.354, 9.813, 15.968], [-15.116, 8.491, 15.904], [-8.328, 8.452, 15.897], [-5.509, 9.763, 15.91], [-11.066, 7.13, 15.721], [-13.824, 5.841, 15.941], [-16.613, 4.546, 15.931], [-6.643, 9.24, 18.706], [-3.871, 4.013, 18.717], [-9.424, 7.93, 18.681], [-12.166, 6.644, 18.697], [-14.955, 5.323, 18.746], [-5.678, 6.411, 18.69], [-16.766, 7.725, 18.738], [-8.422, 5.117, 18.688], [-11.199, 10.353, 18.733], [-13.987, 9.033, 18.704], [-6.497, 6.033, 21.705], [-3.724, 7.34, 21.705], [-9.27, 4.726, 21.705], [-12.044, 9.955, 21.705], [-14.817, 8.648, 21.705], [-8.577, 8.321, 21.705], [-5.804, 9.628, 21.705], [-11.35, 7.013, 21.705], [-14.124, 5.706, 21.705], [-16.897, 4.399, 21.705], [-6.497, 9.301, 24.638], [-3.724, 4.072, 24.638], [-9.27, 7.994, 24.638], [-12.044, 6.687, 24.638], [-14.817, 5.379, 24.638], [-5.804, 6.36, 24.638], [-16.897, 7.667, 24.638], [-8.577, 5.052, 24.638], [-11.35, 10.282, 24.638], [-14.124, 8.974, 24.638]]}, "structure_relaxed_by_DFT": {"cell_angstrom": [[0.0, 6.537, 0.0], [-13.866, 0.0, 0.0], [0.0, 0.0, 30.138]], "elements": ["Br", "Br", "Br", "K", "K", "K", "Br", "Br", "Br", "K", "K", "K", "Br", "Br", "Br", "K", "K", "K", "Br", "Br", "Br", "K", "K", "K", "Sn", "Sn", "Sn", "Sn", "Sn", "Sn", "Sn", "Sn", "Sn", "Sn", "Sn", "Sn", "Sn", "Sn", "Sn", "Sn", "Sn", "Sn", "Sn", "Sn", "Sn", "Sn", "Sn", "Sn", "Sn", "Sn", "Sn", "Sn", "Sn", "Sn", "Sn", "Sn", "Sn", "Sn", "Sn", "Sn", "Sn", "Sn", "Sn", "Sn"], "positions_angstrom": [[-9.24, 3.266, 5.5], [-4.618, 3.266, 5.5], [-13.862, 3.266, 5.5], [-9.247, 6.532, 5.529], [-4.625, 6.532, 5.529], [-0.003, 6.532, 5.529], [-6.933, 0.0, 7.754], [-2.311, 0.0, 7.754], [-11.555, 0.0, 7.754], [-6.933, 3.268, 7.754], [-2.311, 3.268, 7.754], [-11.555, 3.268, 7.754], [-9.239, 3.282, 10.117], [-4.645, 3.251, 10.128], [0.01, 3.29, 10.134], [-9.239, 0.014, 10.117], [-4.606, -0.017, 10.119], [-0.004, 0.021, 10.143], [-6.915, 6.508, 12.384], [-2.321, 6.523, 12.367], [-11.527, 6.613, 12.406], [-6.963, 3.251, 12.36], [-2.33, 3.245, 12.342], [-11.527, 3.336, 12.338], [-6.872, 5.887, 15.575], [-4.111, 7.148, 15.791], [-9.59, 4.577, 15.668], [-12.404, 9.791, 15.845], [-15.178, 8.457, 15.803], [-8.31, 8.45, 15.767], [-5.488, 9.766, 15.752], [-11.063, 7.15, 15.664], [-13.826, 5.851, 15.755], [-16.599, 4.564, 15.791], [-6.624, 9.243, 18.516], [-3.854, 4.022, 18.548], [-9.409, 7.928, 18.533], [-12.163, 6.635, 18.55], [-14.933, 5.327, 18.551], [-5.693, 6.413, 18.521], [-16.767, 7.73, 18.572], [-8.45, 5.107, 18.449], [-11.212, 10.347, 18.553], [-13.996, 9.032, 18.56], [-6.507, 6.028, 21.513], [-3.734, 7.336, 21.513], [-9.28, 4.721, 21.513], [-12.054, 9.95, 21.513], [-14.827, 8.643, 21.513], [-8.587, 8.316, 21.513], [-5.814, 9.624, 21.513], [-11.36, 7.009, 21.513], [-14.134, 5.702, 21.513], [-16.907, 4.394, 21.513], [-6.507, 9.297, 24.447], [-3.734, 4.067, 24.447], [-9.28, 7.989, 24.447], [-12.054, 6.682, 24.447], [-14.827, 5.375, 24.447], [-5.814, 6.355, 24.447], [-16.907, 7.663, 24.447], [-8.587, 5.048, 24.447], [-11.36, 10.277, 24.447], [-14.134, 8.97, 24.447]]}, "run_times": ["search of a film's placings with PET-MAD (64 atoms): 48 s on 16 vCPUs (AMD EPYC).", "r²SCAN+rVV10 relaxation of a slab, 5 runs (24 to 64 atoms): 23 to 97 s each on 16 vCPUs (AMD EPYC, Intel Xeon).", "r²SCAN+rVV10 relaxation of a joined cell (64 atoms): 338 s on 16 vCPUs (Intel Xeon).", "r²SCAN+rVV10 relaxation of a bare slab, 2 runs (24 atoms): 40 to 64 s each on 16 vCPUs (Intel Xeon).", "r²SCAN+rVV10 relaxation of a bare film in the DFT code, 2 runs (40 atoms): 78 to 100 s each on 16 vCPUs (Intel Xeon).", "r²SCAN+rVV10 single point of a crystal (2 atoms): 4 s on 16 vCPUs (AMD EPYC).", "HSE06 single point of a crystal (2 atoms): 8 s on 16 vCPUs (AMD EPYC).", "r²SCAN+rVV10 single point of a joined cell (64 atoms): 40 s on 16 vCPUs (Intel Xeon)."]}